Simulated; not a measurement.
{"formula": "La8Ir5Pd", "space_group": "I-4", "property": "surface energy and work function", "of": {"face": "(1 1 0)", "terminations": ["half a plane of Pd, with Ir at 0.79 Å beneath it as cut", "half a plane of Pd, with Ir at 0.79 Å beneath it as cut"]}, "method": {"name": "r²SCAN on a slab", "program": "dft"}, "notes": ["The cut leaves half of one plane on each side, and a face that ends in a whole plane can have very different values.", "The slab's two sides end in the same planes, but their atoms may lie differently, so its energy and stress are their means, and any pair of numbers has one for each.", "The slab is bare and stoichiometric. A learned potential (PET-OMat) chose its cut and starting positions, from which r²SCAN relaxed it, with its middle held.", "The values leave out spin–orbit coupling."], "caution": "Some of these results are doubtful; see the notes after them.", "values": {"mean_surface_energy_J_per_m2": null, "work_function_eV": null}, "structure": {"cell": {"a": 9.062, "c": 8.955}, "sites": [["La", "8g", 0.0568, 0.3033, 0.9281], ["La", "8g", 0.0588, 0.1871, 0.3213], ["Ir", "2a", 0, 0, 0], ["Ir", "8g", 0.1296, 0.2478, 0.623], ["Pd", "2c", 0, 0.5, 0.25]], "relaxed_in": "r²SCAN", "starting_structure": "a calculated one from the Alexandria database", "slab": {"atoms": 56, "thickness_A": 12.8, "surface_cell": {"a": 7.82, "b": 14.88, "gamma": 99.4}}}, "ground_state": {"method": "r²SCAN", "program": "dft", "energy_above_hull_meV_per_atom": 0, "magnetic_order": "none"}, "notes_on_the_results": {"notes": ["More than 3.5 Å below the face, neighbouring atoms move 0.5 Å against each other as the slab relaxes, so it may no longer be a piece of this crystal. So its figures are unreliable, and none is given as a value.", "The cut breaks 13.9 La–Ir (2.90 to 3.48 Å), 10.5 La–La (3.61 to 3.97 Å) and 7.0 La–Pd (2.95 to 3.43 Å) bonds per nm², for the two new faces together."], "on_the_method": {"known_error": "None applies, since it gives no value."}}, "run_times": {"this_property": ["The learned potential PET-OMat, first guess at the structure, which DFT may not use (14 atoms): 7 s on 4 vCPUs (AMD EPYC).", "The learned potential PET-OMat, screening and relaxations of candidate slabs, 4 runs (at most 112 atoms): from 67 s (1 face) to 5.6 min (13 faces) on 16 vCPUs (AMD EPYC), summing to 10 min.", "r²SCAN relaxation in a fixed cell, 6 runs (cell with vacuum): from 2.5 min (42 atoms, 20 k-points, 8 steps) to 15 min (56 atoms, 15 k-points, 7 steps) on 16 vCPUs, summing to 36 min.", "r²SCAN single point, 11 runs: from 2.3 min to 6.2 min (both of those: 28 atoms, 308 k-points) on 16 vCPUs, summing to 42 min.", "Together these used 24 vCPU-hours.", "These runs were for 6 cuts of its faces together."]}}